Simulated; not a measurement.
{"formula": "Ca12MgZn5", "space_group": "Immm", "property": "orbital make-up of the electronic states", "method": {"name": "r²SCAN, with Löwdin's projections of the states", "program": "our DFT code", "known_error": "In our tests on 61 crystals, our DFT code and VASP agreed within 0.05 eV on a centre and 1 point on a share nine times in ten, but another choice of orbitals often changes a share by 10 to 60% of itself, and typically moves a centre by 0.1 eV, or by 0.3 for an early metal's d and 0.7 for a metal's p."}, "notes": ["Our DFT code projects the states on free atoms' orbitals, made orthogonal by Löwdin's method, and our own script averages over energy, so counts and shares are approximate.", "A shell's centre is the mean energy of the middle 80% of its filled states, over all its element's atoms, and its marks are the means around their 10% and 90% points. Its count includes its share of the bonds, so a formally empty shell has one too.", "In our tests against measurement (in arXiv:1505.05245 and arXiv:2007.11150), r²SCAN put the d states of Zn and Cd 1.6 to 3.2 eV too high.", "Energies are from the Fermi level, and states are counted down to −17 eV. A shell may have gaps between its marks, so its centre is a mean and needn't be a level. Weight in a distant band can pull a mark far out, and the centre too.", "Densities of states are of both spins, and are converged to about 5%, except beside narrow peaks and in dips. Those at the Fermi level are averaged over about 0.1 eV, so beside a steep edge they take in its tail.", "The empty d shell of Ca is projected on for the shares, and not for the counts.", "The d shell of Ca is wide enough to take in part of the neighbours' states, so its weight at the Fermi level can be too high."], "caution": "Some of these results are doubtful; see the notes after them.", "structure": {"cell": {"a": 10.142, "b": 10.338, "c": 11.014}, "sites": [["Ca", "8l", 0, 0.1947, 0.2664], ["Ca", "8m", 0.3017, 0, 0.1749], ["Ca", "8n", 0.2238, 0.3184, 0], ["Mg", "2a", 0, 0, 0], ["Zn", "2c", 0.5, 0.5, 0], ["Zn", "4h", 0, 0.3636, 0.5], ["Zn", "4j", 0.5, 0, 0.3853]], "relaxed_in": "r²SCAN", "starting_structure": "a calculated one from the Alexandria database"}, "values": {"filled_shells": {"Zn 3d": {"electrons_per_atom": 10.0, "centre_eV": -7.28, "lower_mark_eV": -7.5, "upper_mark_eV": -7.1}}, "states_at_the_fermi_level_per_eV_per_atom": 0.98, "mean_states_per_eV_per_atom_in_ranges_from_the_fermi_level": {"−1.5 to 0 eV": 0.61, "−0.3 to 0 eV": 0.85, "0 to 0.3 eV": 1.1, "0 to 1.5 eV": 0.9}, "shares_at_the_fermi_level_percent": {"Ca 3d": 59, "the rest": 41}, "states_at_the_fermi_level_per_eV_per_atom_of_its_element": {"Ca 3d": 0.86, "Zn 3d": 0.005}}, "ground_state": {"method": "r²SCAN", "program": "our DFT code", "energy_above_hull_meV_per_atom": 15, "magnetic_order": "none"}, "notes_on_the_results": {"notes": ["Within 1.5 eV of the Fermi level the density of states, per eV and atom and averaged over about 0.1 eV, is highest (1.14) at +0.15 eV. Within 1.5 eV of the Fermi level it is lowest (0.36) at the lower end of that range.", "The rest of the states lies in shells that aren't named, such as most elements' outer s, or in no orbital, as between the atoms. At the Fermi level it is so large that the named shells are a poor description. Most metals' empty p shells aren't projected on, so their neighbours' counts and shares take in part of that weight."]}, "run_times": {"this_property": ["Our DFT code, r²SCAN single point with density of states, 2 runs (18 atoms, 5×5×5 k-mesh, 9×9×9 k-mesh for the density of states): 64 to 66 s each on 16 vCPUs (AMD EPYC).", "Of these, the runs added for the analysis of the shells (methods run: r²SCAN) used 18 vCPU-minutes.", "Of these, the runs added for the analysis of the Fermi level (methods run: r²SCAN) used 17 vCPU-minutes.", "A calculation may also rest on runs that weren't added for it."]}}